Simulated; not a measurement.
{"formula": "Y2Pd4Ga3Sn", "space_group": "P-4m2", "property": "orbital make-up of the electronic states", "method": {"name": "r²SCAN, with Löwdin's projections of the states", "program": "our DFT code", "known_error": "In our tests on 61 crystals, our DFT code and VASP agreed within 0.05 eV on a centre and 1 point on a share nine times in ten, but another choice of orbitals often changes a share by 10 to 60% of itself, and typically moves a centre by 0.1 eV, or by 0.3 for an early metal's d and 0.7 for a metal's p."}, "notes": ["Our DFT code projects the states on free atoms' orbitals, made orthogonal by Löwdin's method, and our own script averages over energy, so counts and shares are approximate.", "A shell's centre is the mean energy of the middle 80% of its filled states, over all its element's atoms, and its marks are the means around their 10% and 90% points. Its count includes its share of the bonds, so a formally empty shell has one too.", "Energies are from the Fermi level, and states are counted down to −12 eV, or −17 for Y 4d, Ga 4s, Ga 4p, Sn 5s and Sn 5p. A shell may have gaps between its marks, so its centre is a mean and needn't be a level. Weight in a distant band can pull a mark far out, and the centre too.", "Densities of states are of both spins, and are converged to about 5%, except beside narrow peaks and in dips. Those at the Fermi level are averaged over about 0.1 eV, so beside a steep edge they take in its tail.", "The rest of the states lies in shells that aren't named, such as most elements' outer s, or in no orbital, as between the atoms. Most metals' empty p shells aren't projected on, so their neighbours' counts and shares take in part of that weight.", "The d shell of Y is wide enough to take in part of the neighbours' states, so its weight in the filled states and at the Fermi level can be too high.", "These states are calculated without spin–orbit coupling, which would split Sn 5p."], "values": {"filled_shells": {"Y 4d": {"electrons_per_atom": 1.8, "centre_eV": -2.42, "lower_mark_eV": -6.5, "upper_mark_eV": -0.3}, "Pd 4d": {"electrons_per_atom": 9.3, "centre_eV": -3.6, "lower_mark_eV": -5.0, "upper_mark_eV": -2.2}, "Ga 4s": {"electrons_per_atom": 1.2, "centre_eV": -6.8, "lower_mark_eV": -8.8, "upper_mark_eV": -1.9}, "Ga 4p": {"electrons_per_atom": 2.3, "centre_eV": -2.99, "lower_mark_eV": -6.2, "upper_mark_eV": -0.5}, "Sn 5s": {"electrons_per_atom": 1.2, "centre_eV": -7.99, "lower_mark_eV": -10.3, "upper_mark_eV": -2.3}, "Sn 5p": {"electrons_per_atom": 2.7, "centre_eV": -3.49, "lower_mark_eV": -7.3, "upper_mark_eV": -0.6}}, "states_at_the_fermi_level_per_eV_per_atom": 0.52, "mean_states_per_eV_per_atom_in_ranges_from_the_fermi_level": {"−1.5 to 0 eV": 0.45, "−0.3 to 0 eV": 0.43, "0 to 0.3 eV": 0.53, "0 to 1.5 eV": 0.45}, "shares_at_the_fermi_level_percent": {"Y 4d": 32, "Ga 4p": 28, "Pd 4d": 23, "Sn 5p": 6, "Ga 4s": 2, "Sn 5s": 1, "the rest": 8}, "states_at_the_fermi_level_per_eV_per_atom_of_its_element": {"Y 4d": 0.84, "Pd 4d": 0.3, "Ga 4s": 0.035, "Ga 4p": 0.49, "Sn 5s": 0.026, "Sn 5p": 0.32}}, "structure": {"cell": {"a": 4.141, "c": 11.063}, "sites": [["Y", "2g", 0, 0.5, 0.2469], ["Pd", "1a", 0, 0, 0], ["Pd", "1b", 0.5, 0.5, 0], ["Pd", "2g", 0, 0.5, 0.6514], ["Ga", "1c", 0.5, 0.5, 0.5], ["Ga", "2g", 0, 0.5, 0.8717], ["Sn", "1d", 0, 0, 0.5]], "relaxed_in": "r²SCAN", "starting_structure": "a calculated one from the Alexandria database"}, "ground_state": {"method": "r²SCAN", "program": "our DFT code", "energy_above_hull_meV_per_atom": 47, "magnetic_order": "none"}, "notes_on_the_results": {"notes": ["Within 1.5 eV of the Fermi level the density of states, per eV and atom and averaged over about 0.1 eV, is highest (0.54) at −0.45 eV. Within 1.5 eV of the Fermi level it is lowest (0.34) at +1.40 eV."]}, "run_times": {"this_property": ["Our DFT code, r²SCAN single point with density of states (10 atoms, 324 k-points, 1,536-point k-mesh for the density of states): 38 s on 16 vCPUs (AMD EPYC)."]}}